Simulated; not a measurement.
{"formula": "C11H11NO5Zn", "space_group": "P-1", "property": "refractive index and optical absorption", "method": {"name": "r²SCAN+rVV10 by independent particles, moved to HSE06's gap, without excitons, local fields, phonons or spin–orbit coupling", "program": "dft", "known_error": "In our tests on 54 crystals with direct gaps over 1.2 eV, it missed the refractive index measured below the gap by 3% on average, while Abbe numbers were about a quarter too high, and absorption near the edge was often only half the measured."}, "notes": ["Local fields would lower the index and the absorption most for light polarised perpendicular to its layers. In our tests on four layered semiconductors, that index less the one within the layers was 0.2 to 0.6 too high, so a large birefringence may be half the real one, and a small one many times too small or of the wrong sign.", "Coordinates of k are in the reciprocal axes of the conventional cell.", "The remaining notes are on the crystal's structure and ground state.", "The gap in r²SCAN+rVV10 is typically 20 to 30% too narrow, by our tests."], "structure": {"cell": {"a": 8.031, "b": 8.728, "c": 8.646, "alpha": 102.59, "beta": 99.77, "gamma": 98.69}, "sites": [["N", "2i", 0.1631, 0.4678, 0.1438], ["H", "2i", -0.009, 0.702, 0.7775], ["H", "2i", 0.0195, 0.5491, 0.3056], ["H", "2i", 0.0371, 0.2344, 0.0192], ["H", "2i", 0.2068, 0.2479, 0.1841], ["H", "2i", 0.2106, 0.9639, 0.067], ["H", "2i", 0.2364, 0.5493, 0.5988], ["H", "2i", 0.2458, 0.4207, 0.9248], ["H", "2i", 0.3171, 0.6219, 0.0484], ["H", "2i", 0.4105, 0.4628, 0.1019], ["H", "2i", 0.4692, -0.017, 0.2759], ["H", "2i", 0.4518, 0.7761, 0.5852], ["Zn", "2i", 0.0765, 0.8977, 0.3902], ["C", "2i", 0.0995, 0.3022, 0.1421], ["C", "2i", 0.1142, 0.5865, 0.237], ["C", "2i", 0.2006, 0.9731, 0.752], ["C", "2i", 0.2439, 0.2323, 0.5063], ["C", "2i", 0.2919, 0.4958, 0.0484], ["C", "2i", 0.3371, 0.9798, 0.0379], ["C", "2i", 0.3523, 0.5278, 0.5564], ["C", "2i", 0.3544, 0.9874, 0.8818], ["C", "2i", 0.3776, 0.3714, 0.5066], ["C", "2i", 0.4825, -0.0086, 0.1554], ["C", "2i", 0.4737, 0.6556, 0.5494], ["O", "2i", 0.0811, 0.0433, 0.7889], ["O", "2i", 0.1326, 0.259, 0.591], ["O", "2i", 0.1673, 0.7316, 0.2476], ["O", "2i", 0.2023, 0.8914, 0.6126], ["O", "2i", 0.2506, 0.0984, 0.4189]], "relaxed_in": "r²SCAN+rVV10", "starting_structure": "a measured one from the Crystallography Open Database"}, "values": {"refractive_index_at_long_wavelengths": 1.68, "electronic_permittivity": 2.83, "refractive_index_at_589_nm": 1.72, "refractive_index_at_589_nm_by_polarisation": {"at 33° from c": 1.63, "at 38° from b": 1.73, "at 31° from a": 1.79}, "birefringence_at_long_wavelengths": 0.144, "birefringence_at_589_nm": 0.152, "abbe_number": 28, "onset_of_direct_absorption_at_1_per_μm_eV": 4.52, "onset_above_band_gap_eV": 0.07, "onset_of_direct_absorption_at_10_per_μm_eV": 4.96, "direct_absorption_at_589_nm_per_μm": 0, "efficiency_of_an_ideal_solar_cell_0.5_μm_thick_by_direct_absorption_percent": 0.0}, "ground_state": {"method": "r²SCAN+rVV10", "program": "dft", "energy_above_hull_meV_per_atom": 162, "magnetic_order": "none"}, "notes_on_the_results": {"notes": ["Every transition is moved up by 1.08 eV, which makes the least direct gap 4.48 eV, as in HSE06. The band gap in HSE06 is 4.45 eV, and without phonons nothing is absorbed between the two.", "The transition across r²SCAN+rVV10's least direct gap, at the zone-boundary point k = (0.5, 0.5, −0.5), is weak: its Kane energy 2|p|²/m is 0.03 eV, as a mean over polarisations. The first transition at that point whose mean Kane energy is 1 eV or more lies 0.62 eV higher.", "Some polarisation reaches 1 per μm at 4.49 eV, and at 4.93 eV all of them do, a spread of 0.44 eV. The first polarisation lies at 34° from a and the last at 42° from c, 89° apart. In between, the strongest absorption falls back to 0.38 per μm, at 4.80 eV.", "Up to 11 eV, the mean ε₂, smoothed, has peaks of 3.3 at 5.1 eV, 2.5 at 5.5 eV, 2.7 at 6.5 eV and 1.8 at 8.4 eV.", "The onsets share the error of HSE06's gap. In our tests on crystals other than halides to which it gave 4 to 6 eV, HSE06 missed 14 measured band gaps by 0.4 eV on average, nearly always too narrow, and 28 edges of absorption by as much, either way.", "The remaining notes are on the crystal's structure and ground state.", "Its volume ends 5% smaller than in the measured structure from which it began. The calculation leaves out thermal and zero-point expansion."]}, "run_times": {"this_property": ["HSE06 single point with band energies (58 atoms, 18 k-points, bands at 6 k-points): 43 s on 32 vCPUs (AMD EPYC).", "r²SCAN+rVV10 single point with independent-particle optics, 2 runs (58 atoms, 36 k-points): 33 s (1 k-point for the optics, 81 empty bands) and 9.3 min (139 empty bands) on 16 vCPUs (AMD EPYC).", "Together these used 3.0 vCPU-hours."]}}